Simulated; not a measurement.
{"formula": "SrCaP2", "space_group": "P-62m", "property": "effective masses", "method": {"name": "r²SCAN+rVV10 without spin–orbit coupling or phonons, as the bare bands' conductivity masses, averaged over each edge's carriers at 300 K", "program": "The DFT code and BoltzTraP2 26.3.1", "known_error": "In our tests against HSE06 with spin–orbit coupling, r²SCAN's mean masses were 8% off for the electrons of 12 semiconductors and 13% off for the holes of nine, which were mostly too light."}, "notes": ["A carrier's mass is the harmonic mean over directions.", "The distance to the next band is the least at one k-point, among the states within 0.1 eV of the edge.", "Spin–orbit coupling splits a degenerate valence top, and can make the holes' density-of-states mass lighter."], "caution": "The crystal's structure or ground state is in some doubt; see the notes after the results.", "structure": {"cell": {"a": 7.794, "c": 5.924}, "sites": [["Sr", "3f", 0.3618, 0, 0], ["Ca", "3g", 0.6927, 0, 0.5], ["P", "2e", 0, 0, 0.194], ["P", "4h", "1/3", "2/3", 0.3093]], "relaxed_in": "r²SCAN+rVV10", "starting_structure": "a calculated one, made by putting other elements into a structure from the Materials Project or the Crystallography Open Database and relaxing it with the learned potential PET-OMat"}, "values": {"electron_mass_mₑ": 0.42, "electron_masses_by_direction_mₑ": {"in the ab plane": 1.8, "along c": 0.16}, "electron_density_of_states_mass_mₑ": 0.73, "effective_density_of_conduction_states_at_300_K_per_cm3": 1.6e+19, "conduction_bottom_at": "A", "distance_to_the_next_conduction_band_eV": 0.06, "hole_mass_mₑ": 0.6, "hole_masses_by_direction_mₑ": {"in the ab plane": 0.76, "along c": 0.43}, "hole_density_of_states_mass_mₑ": 0.95, "effective_density_of_valence_states_at_300_K_per_cm3": 2.3e+19, "valence_top_at": "Γ", "distance_to_the_next_valence_band_eV": 0.0}, "ground_state": {"method": "r²SCAN+rVV10", "program": "dft", "energy_above_hull_meV_per_atom": 0, "magnetic_order": "none"}, "notes_on_the_results": {"notes": ["Two bands meet at the valence top.", "The remaining notes are on the crystal's structure and ground state.", "At its size, the gap in r²SCAN+rVV10 is typically 20 to 40% too narrow, by our tests, and can be under half the real one."]}, "run_times": {"this_property": ["r²SCAN+rVV10 single point with band energies (12 atoms, 96 k-points, bands at 24 k-points): 19 s on 4 vCPUs (AMD EPYC).", "r²SCAN+rVV10 single point with band energies, 5 runs (12 atoms, 96 k-points): from 12 s (bands at 144 k-points) to 17 s (bands at 320 k-points) on 16 vCPUs (AMD EPYC), summing to 70 s.", "BoltzTraP2, band interpolation and Boltzmann transport (12 atoms, 5 bands, 523 irreducible k-points): 17 s on 4 vCPUs (AMD EPYC).", "Together these used 21 vCPU-minutes."]}}